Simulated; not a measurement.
{"formula": "LaCr6S8", "space_group": "R-3", "property": "orbital make-up of the electronic states", "method": {"name": "r²SCAN, with Löwdin's projections of the states", "program": "our DFT code", "known_error": "In our tests on 61 crystals, our DFT code and VASP agreed within 0.05 eV on a centre and 1 point on a share nine times in ten, but another choice of orbitals often changes a share by 10 to 60% of itself, and typically moves a centre by 0.1 eV, or by 0.3 for an early metal's d and 0.7 for a metal's p."}, "notes": ["Our DFT code projects the states on free atoms' orbitals, made orthogonal by Löwdin's method, and our own script averages over energy, so counts and shares are approximate.", "A shell's centre is the mean energy of the middle 80% of its filled states, over all its element's atoms, and its marks are the means around their 10% and 90% points. Its count includes its share of the bonds, so a formally empty shell has one too.", "Energies are from the Fermi level, and states are counted down to −12 eV, or −17 for La 5d, Cr 3d and S 3p. A shell may have gaps between its marks, so its centre is a mean and needn't be a level. Weight in a distant band can pull a mark far out, and the centre too.", "Densities of states are of both spins, and are converged to about 5%, except beside narrow peaks and in dips. Those at the Fermi level are averaged over about 0.1 eV, so beside a steep edge they take in its tail.", "The rest of the states lies in shells that aren't named, such as most elements' outer s, or in no orbital, as between the atoms. Most metals' empty p shells aren't projected on, so their neighbours' counts and shares take in part of that weight.", "The d shell of La is wide enough to take in part of the neighbours' states, so its weight in the filled states and at the Fermi level can be too high.", "The f shell of La is empty in the free atom, so its count is mixed in from other states, and its weight in the filled states and at the Fermi level depends much on the projection.", "The remaining notes are on the crystal's structure and ground state.", "r²SCAN can give a metal moments that are too large, or that the real one lacks, and can choose the wrong order.", "r²SCAN's large moments on Cr made several metals' volumes over 5% too large in our tests.", "r²SCAN puts the magnetic metals Cr, Fe and Co too low in energy beside many of their compounds, so this crystal's energy above the hull may be too high."], "caution": "The crystal's structure or ground state is in some doubt; see the notes after the results.", "structure": {"cell": {"a": 9.191, "c": 11.4}, "sites": [["La", "3a", 0, 0, 0], ["Cr", "18f", 0.0218, 0.194, 0.3937], ["S", "6c", 0, 0, 0.2516], ["S", "18f", 0.0151, 0.3902, 0.2504]], "relaxed_in": "r²SCAN", "starting_structure": "a guess, made by putting other elements into another crystal's structure, and relaxing or resizing it with learned potentials"}, "values": {"filled_shells": {"La 5d": {"electrons_per_atom": 1.6, "centre_eV": null, "lower_mark_eV": null, "upper_mark_eV": -1.5}, "La 4f": {"electrons_per_atom": 0.2, "centre_eV": -2.66, "lower_mark_eV": -4.8, "upper_mark_eV": -0.6}, "Cr 3d": {"electrons_per_atom": 4.9, "centre_eV": -2.58, "lower_mark_eV": -5.7, "upper_mark_eV": -0.9}, "S 3p": {"electrons_per_atom": 4.7, "centre_eV": -4.14, "lower_mark_eV": -6.0, "upper_mark_eV": -1.9}}, "states_at_the_fermi_level_per_eV_per_atom": 0.19, "mean_states_per_eV_per_atom_in_ranges_from_the_fermi_level": {"−1.5 to 0 eV": 0.46, "−0.3 to 0 eV": 0.53, "0 to 0.3 eV": 0.22, "0 to 1.5 eV": 0.47}, "shares_at_the_fermi_level_percent": {"Cr 3d": 71, "S 3p": 20, "La 5d": 2, "La 4f": 1, "the rest": 6}, "states_at_the_fermi_level_per_eV_per_atom_of_its_element": {"La 5d": 0.058, "La 4f": 0.024, "Cr 3d": 0.33, "S 3p": 0.071}}, "ground_state": {"method": "r²SCAN", "program": "our DFT code", "energy_above_hull_meV_per_atom": 37, "magnetic_order": "antiferromagnetic"}, "notes_on_the_results": {"notes": ["Part of La 5d lies far down, among the s bands, which pull its lower mark down to −13.3 eV, and can pull its centre too, which comes out at −5.08 eV, so neither is given as a value.", "Within 1.5 eV of the Fermi level the density of states, per eV and atom and averaged over about 0.1 eV, is highest (1.95) at the upper end of that range. Unaveraged, it is under 0.002, as in a gap or a very light band, from about −0.92 to −0.43 eV.", "The remaining notes are on the crystal's structure and ground state.", "A non-collinear magnetic order, of which none was calculated, is likely to be lower.", "In its magnetic order, a distortion strains the crystal by up to 1.2% and shifts atoms by up to 0.08 Å, which is averaged out in the structure that is given.", "The ground state's bands, in r²SCAN, touch or overlap only slightly, and that functional can close a real gap."]}, "run_times": {"this_property": ["Our DFT code, r²SCAN single point with density of states (30 atoms, 150 k-points, 810-point k-mesh for the density of states, spin-polarised): 7.2 min on 16 vCPUs (AMD EPYC)."]}}